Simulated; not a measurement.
{"formula": "RbZn4(BO3)3", "space_group": "P2/c", "property": "point defect", "of": {"defect": "interstitial Zn"}, "method": {"name": "r²SCAN supercell at one k-point, searched from several starting structures in PBEsol, corrected for its size, and set against HSE06's band edges", "program": "VASP 6.6.1, with our DFT code for the band edges and the permittivity, and pydefect 0.10.1 for the correction"}, "notes": ["Charges from +2 to 0 were calculated, in a supercell of 68 atoms whose images lie 8.5 Å apart. There, at one mean-value k-point, away from Γ, VASP relaxed seven defect structures with PBEsol, and then, with r²SCAN, the best at each charge that the defect held. A relaxation stops, often at its first step in the second functional, once it is predicted to gain under 4 meV more in the first or 8 meV in the second, and that gain is counted. One that runs out of steps may have up to 50 meV left. The size correction (after Kumagai and Oba) uses a static permittivity of 6.7 to 8.2 by axis.", "The remaining notes are on the crystal's structure and ground state.", "The gap in r²SCAN is typically 20 to 30% too narrow, by our tests."], "caution": "Some of these results are doubtful; see the notes after them.", "values": {"host_band_gap_eV": 4.76, "stable_charges": [2, 0], "further_charges_may_be_stable": true, "transition_levels": [{"charges": "+2/0", "above_valence_band_eV": 3.16, "below_conduction_band_eV": 1.6}], "formation_energy_with_fermi_level_at_valence_band_top_eV": {"+2": -3.75, "+1": -0.55, "0": 2.58}, "formation_energy_with_fermi_level_in_mid_gap_eV": 1.02, "growth_for_these_energies": {"favours_the_defect": "most", "chemical_potentials_from_elements_at_0_K_eV": {"Zn": 0.0}, "in_equilibrium_with": ["elemental Zn"]}, "opposite_growth": {"chemical_potentials_from_elements_at_0_K_eV": {"Zn": -2.17}, "in_equilibrium_with": ["O₂ gas at 1000 K and 1 bar", "solid ZnO from the Materials Project"], "adds_to_formation_energy_eV": 2.17}, "capture_of_a_carrier": {"charge_before": 0, "captures": "hole", "zero_phonon_line_eV": 3.12, "relaxation_energy_eV": 1.73, "mean_phonon_energy_meV": 46, "huang_rhys_factor": null, "classical_barrier_to_nonradiative_capture_eV": 0.28, "emission_peak_if_radiative_eV": 1.39, "emission_width_at_300_K_eV": 0.79}}, "structure": {"cell": {"a": 6.854, "b": 5, "c": 12.696, "beta": 92.46}, "sites": [["Rb", "2e", 0, 0.2289, 0.25], ["Zn", "4g", 0.209, 0.3348, 0.5609], ["Zn", "4g", 0.487, 0.1494, 0.1246], ["B", "2f", 0.5, 0.6538, 0.25], ["B", "4g", 0.1897, 0.1531, 0.9535], ["O", "2f", 0.5, 0.3773, 0.25], ["O", "4g", 0.0436, 0.2525, 0.8914], ["O", "4g", 0.2628, 0.1057, 0.4381], ["O", "4g", 0.2737, 0.2956, 0.0378], ["O", "4g", 0.4065, 0.2087, 0.669]], "relaxed_in": "r²SCAN", "starting_structure": "a measured one from the Crystallography Open Database"}, "ground_state": {"method": "r²SCAN", "program": "our DFT code", "energy_above_hull_meV_per_atom": 4, "magnetic_order": "none"}, "notes_on_the_results": {"notes": ["Aligned by the mean electrostatic potential, HSE06's valence-band top lies 0.91 eV below r²SCAN's, and its conduction-band bottom 0.41 eV above r²SCAN's, whose gap is 3.44 eV with the supercell's settings. Unless it is said below, a deep level stays put while those edges move, so its depth changes by that edge's shift.", "The level (+2/0) takes more than one electron at once, but there the charge +1 lies 0.04 eV higher, so near that a negative U isn't shown.", "At a charge of +2, it has 3 O at 1.85 to 1.98 Å. At a charge of 0, it has 2 O at 2.11 to 2.57 Å, and one Rb atom has moved 0.7 Å away from it.", "These energies put the crystal 4 meV per atom above its competing phases of other formulas, which is within the functional's error, so it is taken as level with them, which narrows the chemical potentials' range or fixes them.", "At a charge of 0 the defect can capture a hole from the valence-band top, which frees 3.12 eV. The atoms then move, by 16.4 amu^½ Å in mass-weighted distance, and give 1.73 eV to phonons, so the emission peaks at 1.39 eV. Of that relaxation, 0.43 eV is the correction for the cell's size, mostly for the ions' polarisation beyond it. The motion and its forces are only those within the cell. By the forces that set off that motion, the phonons' mean energy is 46 meV, and so the Huang–Rhys factor is 38. That makes the band 0.66 eV wide at half its height in the cold, and 0.79 eV at 300 K. The two states' parabolas cross 0.28 eV up, which is the classical barrier to capture without light. Any error in HSE06's gap passes into these energies. This capture is at the level (+1/0), 3.12 eV above the valence-band top and 1.64 eV below the conduction-band bottom. That isn't among the levels above, since the state at a charge of +1 misses being stable by 0.04 eV where it comes nearest. In that state, with one unpaired electron and 44% of the atoms' spin on one Zn, it has 3 O at 2.01 to 2.18 Å, and one Rb atom has moved 1.1 Å away from it. Stiff modes rule the phonons' mean energy, and far softer ones the atoms' motion, so that Huang–Rhys factor can't be trusted. The hole is taken from its band's edge, though by this method it first traps itself in this crystal, by 0.70 eV, which would lower the zero-phonon line by as much. In our tests in GaN, this method's emission peaks were 0.15 to 0.9 eV too low.", "No run was made at a negative charge, since the search stops where PBEsol shows no level of the defect's own for more electrons, so such a state isn't ruled out.", "O₂ is taken as no richer than at 1000 K and 1 bar, and all else is at 0 K. With the Fermi level less than 1.87 eV above the valence-band top its energy is below zero, so it would form until it had pushed the Fermi level back.", "Each charge's spin was chosen at a k-point that splits degenerate levels, and in PBEsol unless another came close there, so a higher one may be the true one. Only its likeliest places were calculated, so a lower one may have been missed. Only the nearest neighbours are listed, so longer bonds may be left out. HSE06 often makes so wide a gap too narrow, by a few tenths of an eV or, in the widest, by over 2 eV, so levels may lie further from one edge or both than is given, and one just inside the true gap may be missed. The edges' error also passes into the formation energies of charged states, and of those with a shallow or localised carrier."], "on_the_method": {"known_error": "This sort of defect wasn't checked systematically, but donors' levels deeper than 0.1 eV were 0.4 eV from measured ones on average, and anion vacancies' 0.6 eV; formation energies were 0.5 eV off for Schottky and Frenkel pairs, nearly all in halides, and a like calculation of neutral oxygen vacancies was 0.8 eV off."}}, "run_times": {"this_property": ["Our DFT code, r²SCAN single point (34 atoms, 24 k-points): 45 s on 4 vCPUs (Intel Xeon).", "Our DFT code, HSE06 single point with band energies (34 atoms, 18 k-points, bands at 1 k-point): 2.6 min on 16 vCPUs (Intel Xeon).", "Our DFT code, r²SCAN single point with band energies (34 atoms, 50 k-points, bands at 4 k-points): 18 s on 16 vCPUs (Intel Xeon).", "Our DFT code, r²SCAN DFPT Γ-point phonons, permittivity and Born charges with their ground state (34 atoms, 24 k-points, further k-points of its own for the field's response): 3.3 min on 16 vCPUs (Intel Xeon).", "pydefect, finite-size charge corrections, 9 runs: 2 to 3 s each on 4 vCPUs (AMD EPYC), summing to 22 s.", "Its runs, timed or not, include those on the perfect crystal, and any on an element, but not those behind its hull of competing phases."]}}